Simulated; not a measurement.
{"formula": "YCuO3", "space_group": "Pbcm", "property": "surface energy and band edges", "of": {"face": "(1 0 0)", "termination": "YO2, with O at 0.37 Å beneath it as cut"}, "method": {"name": "r²SCAN on a slab, with HSE06 for the band edges that are marked so", "program": "dft", "known_error": "In our tests on ten faces, ionisation energies were on average 0.4 eV off in HSE06 and 0.8 in r²SCAN, and up to 1.1 and 1.7 too low (MgO), and seven faces' affinities 0.3 and 0.4 eV off on average, and up to 0.9 and 1.2; the surface energy is untested."}, "notes": ["The band edges are the crystal's own, and leave out the face's states in the gap.", "The cut breaks 12.4 Y–O (2.30 Å) bonds per nm², for the two new faces together.", "The slab is bare and stoichiometric. A learned potential (PET-OMat) chose its cut and starting positions, from which r²SCAN relaxed it, with its middle held. A reconstruction may have been missed.", "The remaining notes are on the crystal's structure and ground state.", "In our tests on oxides and fluorides of Cu or Ag that is beyond divalent, the gap in r²SCAN was typically 45 to 65% narrower than HSE06's, which may itself be too wide."], "caution": "The crystal's structure or ground state is in some doubt; see the notes after the results.", "values": {"surface_energy_J_per_m2": 1.07, "ionisation_energy_eV": 5.77, "electron_affinity_eV": 4.43, "ionisation_energy_hse06_eV": 6.51, "electron_affinity_hse06_eV": 3.98, "gap_at_face_eV": 0.7, "filled_surface_states_above_valence_top_eV": 0.33, "empty_surface_states_below_conduction_bottom_eV": 0.3, "tensile_surface_stress_averaged_over_directions_N_per_m": 0.3, "outer_atoms_move_out_from_slab_middle_A": {"O": -0.04, "Y": -0.23}}, "structure": {"cell": {"a": 3.749, "b": 12.207, "c": 5.274}, "sites": [["Y", "4d", 0.2442, 0.0823, 0.25], ["Cu", "4d", 0.4153, 0.8266, 0.25], ["O", "4c", 0.3449, 0.25, 0], ["O", "8e", 0.2454, 0.5814, 0.5114]], "relaxed_in": "r²SCAN", "starting_structure": "a calculated one from the Alexandria database", "slab": {"atoms": 100, "thickness_A": 18.7, "surface_cell": {"a": 5.27, "b": 12.21, "gamma": 90.0}}}, "ground_state": {"method": "r²SCAN", "program": "dft", "energy_above_hull_meV_per_atom": 8, "magnetic_order": "none"}, "notes_on_the_results": {"notes": ["The remaining notes are on the crystal's structure and ground state.", "Only estimates put some other structures of this formula higher, so one may still be lower. They rest partly on a stored DFT result in the DFT code's r²SCAN+rVV10, shifted by a fit to the scale of the DFT code's r²SCAN, and partly on structures that a learned potential relaxed, and DFT didn't."]}, "run_times": {"this_property": ["The learned potential PET-OMat, first guess at the structure, which DFT may not use (20 atoms): 13 s on 4 vCPUs (AMD EPYC).", "The learned potential PET-OMat, screening and relaxations of candidate slabs, 3 runs (at most 128 atoms): from 86 s (1 face) to 14 min (13 faces) on 16 vCPUs, summing to 17 min.", "r²SCAN relaxation in a fixed cell, 6 runs (cell with vacuum): from 11 s (20 atoms, 20 k-points, 5 steps) to 1.7 min (120 atoms, 8 k-points, 5 steps) on 16 vCPUs (AMD EPYC), summing to 4.4 min.", "r²SCAN single point, 7 runs (cell with vacuum): from 17 s (60 atoms, 8 k-points) to 1.8 min (120 atoms, 15 k-points) on 16 vCPUs (AMD EPYC), summing to 5.0 min.", "r²SCAN single point, 5 runs (20 atoms): from 11 s (20 k-points, cell with vacuum) to 46 s (180 k-points) on 4 vCPUs (AMD EPYC), summing to 2.1 min.", "r²SCAN single point with band energies, 3 runs (cell with vacuum): from 34 s (40 atoms, 48 k-points, bands at 33 k-points) to 3.2 min (120 atoms, 15 k-points, bands at 17 k-points) on 16 vCPUs (AMD EPYC), summing to 5.1 min.", "r²SCAN single point with band energies, 2 runs (20 atoms, bands at 1 k-point): 12 s (32 k-points) and 16 s (72 k-points) on 4 vCPUs (AMD EPYC).", "HSE06 single point with band energies (20 atoms, 72 k-points, bands at 5 k-points): 34 s on 16 vCPUs (AMD EPYC).", "HSE06 single point, 3 runs (cell with vacuum): from 23 s (20 atoms, 20 k-points) to 3.8 min (80 atoms, 6 k-points) on 16 vCPUs (AMD EPYC), summing to 6.7 min.", "Together these used 11 vCPU-hours.", "These runs were for 3 cuts of its faces together."]}}